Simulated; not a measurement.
{"formula": "BaCuP", "space_group": "P-6m2", "property": "Bader charges", "method": {"name": "r²SCAN, with Bader's analysis of the density", "program": "our DFT code", "known_error": "In our tests on over 100 crystals, our DFT code's and VASP's mean charges of an element differed by 0.01 e in the median, and by about 0.3 e at most, in perchlorates, where our DFT code's match a calculation with all the electrons."}, "notes": ["A Bader charge is not an oxidation state: in a salt it's usually smaller, and in an alloy it also counts how the atoms share the space.", "Our own script averages the atoms' charges, and gives any maximum of the density on a bond between two like atoms of a non-metal or metalloid to those atoms.", "Electrons between the atoms, as in an electride, count as an atom's unless the density has a maximum there."], "caution": "The crystal's structure or ground state is in some doubt; see the notes after the results.", "values": {"mean_charges_e": {"Ba": 1.29, "Cu": -0.01, "P": -1.28}, "mean_basin_volumes_Å3": {"Ba": 25.9, "Cu": 17.2, "P": 26.7}}, "structure": {"cell": {"a": 4.18, "c": 23.068}, "sites": [["Ba", "1a", 0, 0, 0], ["Ba", "2g", 0, 0, 0.1999], ["Ba", "2g", 0, 0, 0.3998], ["Cu", "1d", "1/3", "2/3", 0.5], ["Cu", "2h", "1/3", "2/3", 0.2997], ["Cu", "2i", "2/3", "1/3", 0.1001], ["P", "1f", "2/3", "1/3", 0.5], ["P", "2h", "1/3", "2/3", 0.1], ["P", "2i", "2/3", "1/3", 0.2999]], "relaxed_in": "r²SCAN", "starting_structure": "a calculated one from the Open Quantum Materials Database"}, "ground_state": {"method": "r²SCAN", "program": "our DFT code", "energy_above_hull_meV_per_atom": 0, "magnetic_order": "none"}, "notes_on_the_results": {"notes": ["The remaining notes are on the crystal's structure and ground state.", "The ground state's bands, in r²SCAN, touch or overlap only slightly, and that functional can close a real gap."]}, "run_times": {"this_property": ["Our DFT code, r²SCAN single point with Bader charges (15 atoms, 432 k-points): 44 s on 16 vCPUs (Intel Xeon)."]}}